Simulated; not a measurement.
{"material": "amorphous Zr₇₀Cu₃₀", "nominal_atomic_percent": {"Cu": 30.0, "Zr": 70.0}, "how_its_cells_were_made": "The learned potential PET-MAD-S 1.6 cooled 6 melts of about 100 atoms (starting temperature 1800 to 2000 K) at 14 to 16 K/ps, with its pressure corrected to DFT's, to 45% of their starting temperature, and then to 300 K in a few ps. VASP, in r²SCAN at one k-point, without spin, then relaxed each glass's atoms and volume at 0 K. So fast a quench leaves more disorder than a real glass has, and the composition may really crystallise or unmix.", "cell": "Number 5 of 6. One cell's values scatter about the glass's.", "atoms_in_the_cell": {"Cu": 30, "Zr": 70}, "structure": {"method": "A learned potential's quench, relaxed in r²SCAN by VASP.", "cubic_cell_side_angstrom": 12.544, "positions_angstrom": {"Cu": [[3.45, 5.14, 0.8], [4.51, 9.22, 8.91], [4.92, 1.46, 11.78], [8.13, 9.17, 5.05], [2.41, 11.58, 5.65], [10.87, 0.83, 3.52], [0.73, 4.37, 6.85], [12.29, 1.05, 1.26], [6.35, 10.2, 10.27], [8.3, 6.5, 1.27], [0.14, 8.96, 7.48], [1.4, 6.62, 7.9], [0.46, 7.5, 11.59], [6.98, 2.49, 0.12], [9.75, 10.22, 12.5], [4.65, 8.57, 11.48], [0.88, 2.43, 9.56], [3.21, 11.19, 3.23], [7.04, 5.64, 4.98], [11.85, 7.51, 9.32], [10.83, 12.41, 11.85], [12.28, 9.58, 0.35], [3.85, 6.92, 8.24], [10.49, 5.76, 1.79], [4.58, 7.51, 1.24], [7.27, 2.59, 7.87], [8.16, 6.38, 11.21], [10.53, 5.51, 10.32], [1.5, 10.99, 1.48], [8.65, 1.71, 4.09]], "Zr": [[11.81, 10.02, 10.33], [5.03, 10.29, 1.4], [9.29, 1.16, 1.05], [7.65, 4.0, 2.46], [6.79, 12.25, 12.23], [8.31, 7.2, 6.96], [9.29, 0.83, 7.32], [0.94, 9.94, 4.01], [6.72, 0.24, 5.99], [10.43, 7.47, 12.19], [5.83, 4.82, 7.34], [9.32, 11.56, 4.69], [2.9, 9.11, 6.66], [9.57, 6.24, 4.22], [2.5, 3.25, 11.74], [12.25, 7.68, 2.38], [4.41, 11.6, 7.61], [11.72, 2.68, 11.71], [6.39, 0.62, 2.66], [7.32, 8.77, 12.3], [2.92, 4.23, 8.55], [2.28, 8.64, 0.55], [9.11, 4.17, 12.32], [11.38, 11.22, 2.1], [3.64, 8.45, 3.78], [10.25, 10.39, 7.65], [8.37, 4.82, 8.99], [5.65, 10.56, 4.63], [2.24, 6.09, 2.8], [1.55, 11.25, 8.57], [11.71, 0.42, 9.08], [6.78, 8.04, 3.03], [3.13, 1.08, 9.82], [12.47, 4.82, 4.02], [6.27, 0.45, 9.35], [8.72, 1.89, 10.39], [10.95, 3.22, 8.45], [7.94, 10.87, 2.07], [2.67, 3.45, 4.91], [5.65, 7.88, 6.1], [6.2, 7.14, 9.43], [8.94, 3.77, 5.89], [12.1, 11.87, 6.09], [3.42, 6.2, 10.96], [4.79, 2.99, 1.7], [1.05, 0.67, 3.73], [10.64, 3.3, 2.54], [0.33, 5.28, 0.54], [11.03, 5.97, 7.17], [4.04, 0.86, 4.39], [3.82, 11.04, 11.02], [0.91, 12.27, 11.63], [0.79, 7.21, 5.37], [5.12, 5.58, 3.25], [5.97, 3.02, 4.75], [3.44, 6.03, 5.78], [1.56, 1.44, 6.96], [10.85, 8.7, 5.26], [8.96, 11.43, 10.13], [3.23, 0.47, 1.08], [1.99, 8.47, 9.71], [5.59, 3.67, 10.3], [7.19, 10.07, 7.68], [6.08, 5.61, 0.15], [1.55, 3.05, 2.05], [9.19, 8.25, 9.53], [9.59, 8.74, 2.46], [0.53, 5.16, 10.0], [4.5, 2.11, 7.28], [11.6, 2.38, 5.57]]}}, "density": {"method": "The volume that VASP's r²SCAN gave after the learned potential's quench.", "known_error": "Against 31 measured amorphous metals it was 3% high on average, and its root-mean-square error in a change was 9%.", "g_per_cm3": 6.98}, "resistivity": {"method": "Calculated by the Kubo–Greenwood formula, in r²SCAN without spin, by our plane-wave PAW DFT code, at 500 eV on a shifted 3×3×3 mesh. The formula's delta function is broadened to a half-width of 0.1 eV at 1/e of its height. The conductivity is averaged over the axes. The structure is VASP's relaxed one, with no thermal motion, so the temperature enters only by the Fermi function. Spin–orbit coupling, localisation beyond the cell, and a real sample's impurities, voids and surfaces are left out.", "known_error": "It narrowly missed our bar on 93 measured amorphous metals with under 40% of Mn, Fe and Co. It was about 10% low on average, and the root-mean-square error of the logarithm was 26% (32% among films), against 53% for one constant. By a split made afterwards, the 71 that are based on transition metals give 21% against 28%, with 83% of clearly different pairs in the right order, where our bar is 85%. All ten that measure over 300 µΩ cm came out at 0.4 to 0.7 of that. Only one of the 93 held nitrogen, and none was a boride or phosphide of an early transition metal.", "at_300_k_microohm_cm": 160.0, "at_other_broadenings_microohm_cm": {"0.05 eV": 162.0, "0.2 eV": 154.0, "0.4 eV": 150.0}, "notes_on_the_results": {"cautions": ["Among the checked alloys that were calculated at 100 to 200 µΩ cm, one constant did as well as this method (22%), so a small difference from another such alloy may not be real."]}}, "density_of_states": {"method": "Our sums over the same levels, in r²SCAN without spin, by our plane-wave PAW DFT code, each broadened by exp(−x²/s²) with s = 0.15 eV, and counting both spins.", "known_error": "It wasn't checked against measurements. A measured Sommerfeld coefficient is larger than the bare one, by the electrons' coupling to vibrations and spins.", "at_the_fermi_level_per_ev_and_atom": 0.94}, "run_times": ["r²SCAN ground state and Kubo–Greenwood sums in our DFT code (100 atoms): 391 s on 16 vCPUs (AMD EPYC)."]}